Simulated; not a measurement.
{"formula": "ScCuGe", "space_group": "P-62m", "property": "Seebeck coefficient against doping and temperature", "of": {"carriers": "electrons"}, "method": {"name": "Boltzmann equation at a constant relaxation time, on r²SCAN's bands with spin–orbit coupling", "program": "The DFT code and BoltzTraP2 26.3.1", "known_error": "In our tests on six undoped semimetals at 300 K, it had the wrong sign in four, and missed the measured coefficients by 9 to 177 μV/K. In later tests with the DFT code on ScAs and WSi₂, whose bands overlap by over 1 eV, it had the right signs, and missed their small coefficients by up to 7 μV/K. Our only test on a doped crystal whose bands overlap by over 0.1 eV in r²SCAN was Cu₃SbSe₄, which is really a semiconductor, and there it missed measured coefficients by up to 340 μV/K."}, "notes": ["BoltzTraP2 interpolated the bands from 624 k-points that symmetry leaves distinct, and misses further points near the edges by about 1 meV.", "Each mass is that of one parabolic band with as many electrons and the same conductivity or Seebeck coefficient. Those are of the electrons alone, and count the undoped crystal's own among them.", "The values without an axis are for grains of all orientations side by side.", "While one sign of carrier conducts, the coefficient depends on how the relaxation time changes with energy, and not on its length. The second set of values has scattering in proportion to the density of states, which in doped crystals missed measurements by more, nearly always falling short, and sometimes had the wrong sign. Among undoped semimetals it had the measured sign in CoSi, NbP, NbAs, TaAs and ScAs, but on r²SCAN's bands not in Fe₂VAl.", "Doping only moves the Fermi level in the static crystal's bands, which is crude at 10²¹ per cm³. Phonon drag and polarons are left out, and whether the crystal can be so doped or so heated isn't calculated."], "caution": "Some of these results are doubtful; see the notes after them.", "structure": {"cell": {"a": 6.498, "c": 3.962}, "sites": [["Sc", "3f", 0.4279, 0, 0], ["Cu", "3g", 0.7573, 0, 0.5], ["Ge", "1a", 0, 0, 0], ["Ge", "2d", "1/3", "2/3", 0.5]], "relaxed_in": "r²SCAN", "starting_structure": "a calculated one from the Materials Project"}, "values": {"net_doping_per_cm3": [1e+18, 1e+19, 1e+20, 1e+21], "seebeck_coefficient_microvolt_per_K": {"300 K": [-13, -13, -12, -4], "600 K": [-15, -15, -15, -13], "900 K": [-8, -8, -9, -16]}, "seebeck_coefficient_with_scattering_by_density_of_states_microvolt_per_K": {"300 K": [-12, -12, -10, -4], "600 K": [-14, -14, -14, -7], "900 K": [-9, -9, -9, -6]}, "seebeck_coefficient_by_axis_microvolt_per_K": {"a": {"300 K": [-9, -9, -7, 5], "600 K": [-5, -5, -5, -8], "900 K": [6, 6, 4, -11]}, "c": {"300 K": [-17, -17, -16, -9], "600 K": [-23, -23, -23, -17], "900 K": [-18, -18, -19, -19]}}, "conductivity_over_relaxation_time_1e18_per_ohm_m_s": {"300 K": [69, 69, 70, 77], "600 K": [69, 69, 70, 77], "900 K": [71, 71, 71, 77]}, "conductivity_over_relaxation_time_by_axis_1e18_per_ohm_m_s": {"a": {"300 K": [44, 44, 45, 44], "600 K": [44, 44, 44, 45], "900 K": [45, 45, 45, 47]}, "c": {"300 K": [120, 120, 120, 140], "600 K": [120, 120, 120, 140], "900 K": [120, 120, 120, 140]}}, "undoped_seebeck_coefficient_microvolt_per_K": {"300 K": -13, "600 K": -15, "900 K": -8}, "undoped_seebeck_coefficient_with_scattering_by_density_of_states_microvolt_per_K": {"300 K": -12, "600 K": -14, "900 K": -9}, "undoped_seebeck_coefficient_by_axis_microvolt_per_K": {"a": {"300 K": -9, "600 K": -5, "900 K": 6}, "c": {"300 K": -17, "600 K": -23, "900 K": -18}}, "undoped_conductivity_over_relaxation_time_1e18_per_ohm_m_s": {"300 K": 69, "600 K": 69, "900 K": 71}, "undoped_conductivity_over_relaxation_time_by_axis_1e18_per_ohm_m_s": {"a": {"300 K": 44, "600 K": 44, "900 K": 45}, "c": {"300 K": 120, "600 K": 120, "900 K": 120}}, "undoped_carriers_of_each_sign_per_cm3": {"300 K": 6.4e+20, "600 K": 7e+20, "900 K": 8e+20}, "fermi_level_above_the_conduction_band_bottom_eV": {"300 K": [0.17, 0.17, 0.18, 0.27], "600 K": [0.17, 0.17, 0.18, 0.27], "900 K": [0.17, 0.17, 0.18, 0.27]}, "conductivity_mass_in_electron_masses": {"300 K": [0.46, 0.46, 0.47, 0.65], "600 K": [0.52, 0.52, 0.53, 0.68], "900 K": [0.6, 0.6, 0.61, 0.74]}, "seebeck_mass_in_electron_masses": {"300 K": [1.1, 1.1, 1.0, 0.66], "600 K": [1.0, 1.0, 1.0, 0.86], "900 K": [1.0, 1.0, 1.0, 0.91]}, "highest_power_factor_over_relaxation_time_1e10_W_per_m_K2_s": {"300 K": 1.2, "600 K": 1.7, "900 K": 1.9}, "doping_at_that_power_factor_per_cm3": {"300 K": 1e+17, "600 K": 2e+20, "900 K": 1e+21}, "seebeck_coefficient_at_that_power_factor_microvolt_per_K": {"300 K": -13, "600 K": -15, "900 K": -16}, "overlap_of_these_bands_eV": 0.59}, "ground_state": {"method": "r²SCAN", "program": "dft", "energy_above_hull_meV_per_atom": 0, "magnetic_order": "none"}, "notes_on_the_results": {"notes": ["The undoped crystal's own electrons and holes change the coefficient by 10 μV/K or more up to 10²¹ per cm³ at 300 K, up to 10²¹ at 600 K and up to 10²¹ at 900 K, and the second set's often at heavier doping and lower temperature too. Those values hang on the overlap, and on giving electrons and holes the same relaxation time. r²SCAN can close a real gap. HSE06 gives these bands no gap.", "The bands have an overlap of 0.59 eV, against an overlap of 0.57 eV without spin–orbit coupling. A narrow gap or an overlap can change much with the method, and these results with it.", "Within 0.3 eV of their bottom, the conduction bands have minima at a point near k = (0.19, 0.19, 0) (6 valleys). Here k is in the reciprocal axes of the conventional cell. Valleys with a barrier of under 15 meV between them count as one.", "If the real crystal has a gap, even HSE06 may leave it too narrow or closed, since the structure was relaxed without one, which can move the bonds that set it.", "The undoped values hang on the overlap, and the coefficient above all on the assumption that electrons and holes have the same relaxation time.", "The highest power factor is sought among the dopings of 10¹⁷ to 10²¹ per cm³ that give the coefficient the carriers' own sign, and leave the Fermi level within 0.5 eV of the overlap. At 300 and 900 K it is still rising at one of those limits. At 300, 600 and 900 K its coefficient is under 100 μV/K in size, so the carriers' own conduction of heat would leave a poor thermoelectric."]}, "run_times": {"this_property": ["r²SCAN+SOC single point with band energies, 4 runs (9 atoms, 539 k-points): from 27 s (bands at 42 k-points) to 78 s (bands at 245 k-points) on 16 vCPUs (AMD EPYC), summing to 3.6 min.", "BoltzTraP2, band interpolation and Boltzmann transport (9 atoms, 22 bands, 624 irreducible k-points): 42 s on 4 vCPUs (AMD EPYC).", "BoltzTraP2, band interpolation and search for valleys (9 atoms, 22 bands, 624 irreducible k-points): 31 s on 4 vCPUs (AMD EPYC).", "Together these used 62 vCPU-minutes."]}}